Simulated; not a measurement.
{"formula": "BaP10", "space_group": "Cmc2_1", "property": "point defect", "of": {"defect": "Se on P's site", "site": ["P", "4a", 0, 0.1879, 0.5779]}, "method": {"name": "HSE06 supercell at one k-point, with the atoms held where r²SCAN left them after a search in PBEsol, and corrected for its size", "program": "VASP 6.6.1, with our DFT code for the band gap and the permittivities, and pydefect 0.10.1 for the correction", "known_error": "Twenty donors' levels were 0.13 eV from measured ones on average, but the eight deeper than 0.1 eV were 0.3 off and the worst 1.2."}, "notes": ["Only the nearest neighbours are listed, so longer bonds may be left out.", "The remaining notes are on the crystal's structure and ground state.", "The gap in r²SCAN is typically 20 to 30% too narrow, by our tests."], "caution": "Some of these results are doubtful; see the notes after them.", "values": {"host_band_gap_eV": 1.95, "stable_charges": [1, -1], "further_charges_may_be_stable": true, "transition_levels": [{"charges": "+1/-1", "above_valence_band_eV": 1.33, "below_conduction_band_eV": 0.61}]}, "structure": {"cell": {"a": 6.485, "b": 12.864, "c": 12.119}, "sites": [["Ba", "4a", 0, 0.1868, 0], ["P", "4a", 0, 0.0682, 0.4482], ["P", "4a", 0, 0.0907, 0.726], ["P", "4a", 0, 0.1879, 0.5779], ["P", "4a", 0, 0.3901, 0.4005], ["P", "4a", 0, 0.4087, 0.2234], ["P", "4a", 0, 0.4471, 0.9404], ["P", "8b", 0.2453, 0.3746, 0.8409], ["P", "8b", 0.2496, 0.0228, 0.1906]], "relaxed_in": "r²SCAN", "starting_structure": "a calculated one from the Materials Project"}, "ground_state": {"method": "r²SCAN", "program": "our DFT code", "energy_above_hull_meV_per_atom": 0, "magnetic_order": "none"}, "notes_on_the_results": {"notes": ["Charges from +1 to −1 were calculated, in a supercell of 66 atoms whose images lie 11.7 Å apart. There, at one mean-value k-point, away from Γ, VASP relaxed 14 defect structures with PBEsol, and then, with r²SCAN, the best at each charge that the defect held. A relaxation stops, often at its first step in the second functional, once it is predicted to gain under 4 meV more in the first or 8 meV in the second, and that gain is counted. One that runs out of steps may have up to 50 meV left. The size correction (after Kumagai and Oba) uses a static permittivity of 10.1 to 14.3 by axis. Of three sites it is on the one that is lowest at a charge of +1, by 1.09 and 1.14 eV in PBEsol. Its other charges were started only there, and on another site its levels may differ. Of the eight sites that P has, only three were calculated.", "VASP then ran HSE06 on three of the defect's structures and on the perfect cell, with the atoms held. Those are the states that were stable in r²SCAN or might become so, and the hybrid hasn't tested any other charge. The valence-band top is the perfect cell's highest level, moved by r²SCAN's step from its k-point to the true top, and the gap of 1.9 eV is HSE06's by our DFT code.", "As the Fermi level rises through the gap, the defect's charge goes from +1 to −1. (+1/−1) lies 1.33 eV above the valence-band top and 0.61 eV below the conduction-band bottom. It takes more than one electron at once, but there the charge 0 lies 0.08 eV higher, so near that a negative U isn't shown.", "Counting from the valence-band top, the study from r²SCAN's energies, in the same gap, has (+1/0) at 1.31 eV; (0/−1) at 1.33 eV.", "At a charge of +1, it has 2 P at 2.31 Å, where P had 2 P at 2.19 Å. At a charge of −1, it has 1 P at 2.23 Å, where P had 2 P at 2.19 Å (of which 1 P is now 3.38 Å away), and lies 1.0 Å off the site."]}, "run_times": {"this_property": ["Our DFT code, r²SCAN single point (22 atoms, 24 k-points): 17 s on 4 vCPUs (Intel Xeon 6975P-C).", "Our DFT code, HSE06 single point with band energies (22 atoms, 75 k-points, bands at 5 k-points): 7.6 min on 32 vCPUs (Intel Xeon).", "Our DFT code, r²SCAN single point with band energies (22 atoms, 75 k-points, bands at 4 k-points): 14 s on 4 vCPUs (AMD EPYC 9R45).", "Our DFT code, r²SCAN DFPT Γ-point phonons, permittivity and Born charges with their ground state (22 atoms, 48 k-points, further k-points of its own for the field's response): 2.4 min on 16 vCPUs (AMD EPYC).", "pydefect, finite-size charge corrections, 15 runs: 2 to 4 s each on 4 vCPUs, summing to 35 s.", "Its runs, timed or not, include those on the perfect crystal, and the semilocal search for the defect's structures."]}}